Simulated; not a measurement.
{"formula": "FeCo5Ge3", "space_group": "P6_3/mcm", "property": "relaxed structure and formation energy", "method": {"name": "r²SCAN", "program": "dft", "known_error": "On magnetic metals in our tests, it missed measured formation enthalpies by 0.08 eV per atom and volumes by 2% on average. Its competing phases and elements may have used any of our builds. Put on one zero, their energies agreed within 0.13 meV per atom in nine of ten, but about one magnetic run in fifty ended in another state."}, "notes": ["A learned potential took the relaxation's first steps, and DFT finished it. No distortion of lower symmetry was looked for, except any that an order of spins or orbitals brings, so the crystal may be unstable against one.", "The hull is built from a list of measured and predicted phases of these elements, in the same method. Most of those were relaxed by a learned potential and then loosely by DFT, which in a few left the potential's cell as it was.", "In our tests the cohesive energies of 22 transition metals missed by 0.4 eV per atom on average, and a compound carries its elements' errors in proportion.", "The states at the Fermi level are averaged over about 0.1 eV.", "A label such as Co1 counts that element's sites, in the structure's order.", "The formation energy is relative to ferromagnetic bcc Fe, ferromagnetic fcc Co (lower in r²SCAN than its usual form) and diamond Ge.", "Our list of phases has no other structure of this formula, so none was compared.", "r²SCAN puts the magnetic metals Cr, Fe and Co too low in energy beside many of their compounds, so one that has been made can seem unstable, most of all where that element is among its competing phases. In our tests, the formation energies of CoSb, Co₂P, Zr₂Co, HfCo₂, FeGe, FeSi and Cr₃Si lay about 0.1 to 0.2 eV per atom above measured ones, but those of Pt's alloys with Cr or Fe (CrPt₃, FePt, FePt₃ and Fe₃Pt) lay about as far below.", "r²SCAN can give a metal moments that are too large, or that the real one lacks, and can choose the wrong order."], "caution": "Some of these results are doubtful; see the notes after them.", "structure": {"cell": {"a": 6.984, "c": 4.962}, "sites": [["Fe", "2b", 0, 0, 0], ["Co", "4d", "1/3", "2/3", 0], ["Co", "6g", 0.3132, 0, 0.25], ["Ge", "6g", 0.6461, 0, 0.25]], "relaxed_in": "r²SCAN", "before_relaxation": {"source": "a calculated one from the Alexandria database", "space_group": "P6_3/mcm", "cell": {"a": 6.968, "c": 5.036}, "sites": [["Fe", "2b", 0, 0, 0], ["Co", "4d", "1/3", "2/3", 0], ["Co", "6g", 0.3178, 0, 0.25], ["Ge", "6g", 0.6488, 0, 0.25]]}}, "values": {"formation_energy_eV_per_atom": 0.007, "energy_above_hull_meV_per_atom": 145, "cohesive_energy_eV_per_atom": 4.43, "band_gap_eV": 0.0, "states_at_fermi_level_per_eV_per_atom": 0.48, "unenhanced_sommerfeld_coefficient_mJ_per_K2_per_mol_of_atoms": 1.12, "density_g_per_cm3": 9.01, "volume_Å3_per_atom": 11.64, "magnetic_order": "ferrimagnetic", "kind_of_order_is_decided_in_this_method": true, "net_moment_μB_per_formula_unit": 4.5, "dimensions_of_bonding": 3, "is_polar": false, "nearest_neighbours_Å": {"Co–Ge": 2.32, "Co–Co": 2.48, "Fe–Fe": 2.48}, "neighbours": {"Fe": "2 Fe at 2.48 Å, 6 Co at 2.51 Å and 6 Ge at 2.77 Å", "Co1": "8 Co (2 at 2.48 and 6 at 2.70 Å) and 6 Ge at 2.58 Å", "Co2": "5 Ge (1 at 2.32, 2 at 2.34 and 2 at 2.50 Å), 2 Fe at 2.51 Å and 4 Co at 2.70 Å", "Ge": "9 Co at 2.32 to 2.58 Å and 2 Fe at 2.77 Å"}, "shortest_distances_of_other_pairs_Å": {"Ge–Ge": 3.21}, "lowest_mixture_of_other_formulas": [{"formula": "CoGe", "space_group": "Pnma", "share_of_atoms": 0.444, "formation_energy_eV_per_atom": -0.104, "structure_is_by_analogy": true}, {"formula": "Co2FeGe", "space_group": "Fm-3m", "share_of_atoms": 0.444, "formation_energy_eV_per_atom": -0.205, "structure_is_from": "the Materials Project"}, {"formula": "Co", "share_of_atoms": 0.111}], "energy_above_that_mixture_meV_per_atom": 145}, "notes_on_the_results": {"notes": ["In its magnetic order, a distortion shifts atoms by up to 0.04 Å, which is averaged out in the structure that is given."]}, "run_times": {"relaxation_and_ground_state": ["The learned potential PET-OMat, first guess at the structure, which DFT may not use (18 atoms): 9 s on 4 vCPUs (AMD EPYC).", "r²SCAN single point, 15 runs (18 atoms): from 17 s (288 k-points, light settings) to 6.6 min (288 k-points, spin-polarised, light settings) on 4 vCPUs, summing to 23 min.", "r²SCAN single point, 9 runs (spin-polarised, light settings): from 25 s to 1.8 min (both of those: 18 atoms, 288 k-points) on 16 vCPUs, summing to 8.8 min.", "r²SCAN relaxation, 2 runs (18 atoms, spin-polarised): 4 s (216 k-points, 6 steps) and 5 s (490 k-points, 5 steps) on one H100 GPU.", "r²SCAN relaxation, 3 runs (18 atoms, spin-polarised): from 40 s (490 k-points, 5 steps) to 2.9 min (216 k-points, 5 steps) on 16 vCPUs, summing to 4.5 min.", "r²SCAN single point, 7 runs (18 atoms, 288 k-points, spin-polarised, light settings): 4.0 to 39 min each on 4 vCPUs, summing to 2.1 h.", "r²SCAN single point, 8 runs (18 atoms, 288 k-points, spin-polarised, light settings): 70 s to 8.0 min each on 16 vCPUs, summing to 30 min.", "r²SCAN single point, 10 runs (spin-polarised, light settings): from 43 s to 3.7 min (both of those: 18 atoms, 288 k-points) on one H100 GPU, summing to 17 min.", "r²SCAN single point, 6 runs (18 atoms, 288 k-points, spin-polarised, light settings): 1.8 to 6.2 min each on 32 vCPUs (AMD EPYC), summing to 22 min.", "r²SCAN single point, with its SCF unconverged, 5 runs (18 atoms, 288 k-points, spin-polarised, light settings): 9.8 to 34 min each on 4 vCPUs, summing to 2.0 h.", "r²SCAN single point, with its SCF unconverged, 3 runs (18 atoms, 288 k-points, spin-polarised, light settings): 5.6 to 8.7 min each on 16 vCPUs (AMD EPYC), summing to 22 min.", "r²SCAN relaxation, with its SCF unconverged (18 atoms, 216 k-points, spin-polarised, 6 steps): 4.0 min on one H100 GPU.", "r²SCAN relaxation (18 atoms, 216 k-points, spin-polarised, 31 steps): 2.1 h on 32 vCPUs (AMD EPYC).", "r²SCAN single point with band energies (18 atoms, 490 k-points, bands at 116 k-points, spin-polarised): 89 s on 16 vCPUs (Intel Xeon).", "Together these used 116 vCPU-hours and 21 min of an H100."]}}